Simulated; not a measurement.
{"material": "amorphous Si₅₇Sr₂₀Ca₁₅Al₈ oxynitride with 51% N", "family": "silicate glasses and oxynitrides", "design": {"base": "Si", "second": "Al", "second_percent": 8, "third": "Sr", "third_percent": 20, "fourth": "Ca", "fourth_percent": 15, "nitrogen": 51}, "nominal_atomic_percent": {"Al": 3.5, "Ca": 6.57, "N": 28.66, "O": 27.54, "Si": 24.97, "Sr": 8.76}, "method": "The learned potential PET-MAD-S 1.6 cooled 6 melts of about 99 atoms (starting temperature 3600 to 4200 K) at 80 to 93 K/ps, with its pressure corrected to DFT's, to 45% of their starting temperature, and then to 300 K in a few ps. r²SCAN+rVV10 then relaxed each glass's atoms and volume at 0 K. Springs kept the hot anions from pairing. So fast a quench leaves more disorder than a real glass has, and the composition may really crystallise or unmix. VASP then calculated the cells in r²SCAN+rVV10 at one k-point, without spin. A cell counts as relaxed if no force is over 0.15 eV/Å. A learned potential proposes how the ions follow a strain or a field, and directions in which it slides are pinned. That can leave one cell's modulus a fifth too high. The moduli are Voigt's averages, an upper bound. Neighbours are counted within 1.32 times the cation's usual distance to its three nearest anions, and their means are over the cations. The mean bond length averages each kind of bond's median. The formation energy is from the elements' crystals and molecules, whose runs had their own cutoff and k-meshes, with no correction. The electrons' responses are plain r²SCAN's. The spectrum is of independent electrons on a finer mesh, with the empty bands raised by HSE06's shift. Tauc's line is fitted where α is 30,000 to 200,000 per cm, and no gap is given where it ends well below the cells' lowest transitions. The index is at 633 nm, from ε∞ in a finite field, with that spectrum's dispersion.", "check_against_measurements": {"summary": "Against measurements on dense films and bulk glasses of oxides and oxynitrides, this method's mean error, and its root-mean-square error in a change, were: density 1% low and 5% (45 cases); Young's modulus 18% low and 21% (29 cases); index 1% high and 3% (34 cases); dielectric constant κ 3% low and 37% (76 cases); Tauc gap 13% low and 23% (31 cases, and 1 with no value). Over amorphous materials of all sorts, they were 1% high and 2% for 50 bond lengths, and 1% high and 13% for 53 coordination numbers. No formation energy or thermal conductivity was compared.", "properties": {"density": {"bar": "met", "least_change_taken_as_resolved": "12%"}, "Young's modulus": {"bar": "missed, with an error in a change of 21% (23% among films), against a bar of 11% and 64% for predicting no change", "least_change_taken_as_resolved": "26%"}, "refractive index": {"bar": "missed, with an error in a change of 4.1% among films, against a bar of 3.5% and 19% for predicting no change", "least_change_taken_as_resolved": "7%"}, "dielectric constant κ": {"bar": "missed, with an error in a change of 37% (45% among films), against a bar of 15% and 90% for predicting no change", "least_change_taken_as_resolved": "57%"}, "Tauc gap": {"bar": "missed, with an error in a change of 23%, against a bar of 9% and 39% for predicting no change", "least_change_taken_as_resolved": "26%"}, "mean bond length": {"bar": "missed, with an error in a change of 2.7% among films, against a bar of 2% and 22% for predicting no change", "least_change_taken_as_resolved": "4%"}, "mean coordination number": {"bar": "missed, with an error in a change of 13% (15% among films), against a bar of 10% and 69% for predicting no change", "least_change_taken_as_resolved": "17%"}}}, "density_g_per_cm3": {"mean": 3.262, "standard_error": 0.028, "cells": 6}, "youngs_modulus_gpa": {"mean": 107.516, "standard_error": 6.169, "cells": 6}, "refractive_index": {"mean": 1.84, "standard_error": 0.006, "cells": 4}, "static_dielectric_constant": {"mean": 10.017, "standard_error": 0.541, "cells": 4}, "tauc_gap_ev": {"mean": 4.523, "standard_error": 0.211, "cells": 4}, "mean_coordination": {"mean": 4.835, "standard_error": 0.032, "cells": 6}, "mean_bond_length_angstrom": {"mean": 2.115, "standard_error": 0.007, "cells": 6}, "formation_energy_ev_per_atom": {"mean": -2.161, "standard_error": 0.014, "cells": 6}, "reuss_lower_bound_on_youngs_modulus_gpa": 97.341, "neighbours": {"Al": {"N": {"number": 2.143, "median_distance_angstrom": 1.901}, "O": {"number": 2.0, "median_distance_angstrom": 1.795}}, "Ca": {"N": {"number": 2.667, "median_distance_angstrom": 2.487}, "O": {"number": 3.179, "median_distance_angstrom": 2.404}}, "N": {"Al": {"number": 0.263, "median_distance_angstrom": 1.901}, "Ca": {"number": 0.608, "median_distance_angstrom": 2.487}, "Si": {"number": 2.111, "median_distance_angstrom": 1.717}, "Sr": {"number": 0.982, "median_distance_angstrom": 2.714}}, "O": {"Al": {"number": 0.256, "median_distance_angstrom": 1.795}, "Ca": {"number": 0.756, "median_distance_angstrom": 2.404}, "Si": {"number": 1.402, "median_distance_angstrom": 1.666}, "Sr": {"number": 1.146, "median_distance_angstrom": 2.617}}, "Si": {"N": {"number": 2.423, "median_distance_angstrom": 1.717}, "O": {"number": 1.544, "median_distance_angstrom": 1.666}}, "Sr": {"N": {"number": 3.231, "median_distance_angstrom": 2.714}, "O": {"number": 3.615, "median_distance_angstrom": 2.617}}}, "spectrum": {"note": "Near and below the gap it includes the defect states that so fast a quench leaves.", "photon_energy_ev": [3.5, 4.0, 4.5, 5.0, 5.5, 6.0, 6.5, 7.0, 7.5], "epsilon_2": [0.015, 0.044, 0.121, 0.165, 0.416, 0.733, 1.21, 1.806, 2.259]}, "notes_on_the_results": {"remarks": ["HSE06's highest filled and lowest empty levels at Γ, which may be a defect's, lie 3.15, 4.25, 3.25, 4.11 eV apart in the cells. It puts the six levels on each side of the gap 0.93 eV further apart, on average, than r²SCAN does.", "Tauc's line is fitted to the cells' mean r²SCAN spectrum of independent electrons, raised by that much, where α is 30,000 to 200,000 cm⁻¹. α first reaches 10,000 cm⁻¹ at 4.40 eV and 100,000 cm⁻¹ at 6.00 eV.", "The cells' own indices are 1.835, 1.854, 1.844, 1.826, and those cells' mean density is 3.269 g/cm³."]}, "run_times": ["melt and quench on the learned potential PET-MAD-S 1.6 (with VASP's single points, to correct its pressure), 6 runs (96 to 103 atoms): 6,322 to 6,825 s each on 4 vCPUs (AMD EPYC).", "r²SCAN+rVV10 relaxation in VASP, 6 runs (96 to 103 atoms): 271 to 752 s each on 16 vCPUs (AMD EPYC, Intel Xeon).", "r²SCAN response to a field in VASP, 4 runs (98 to 100 atoms): 577 to 2,194 s each on 16 vCPUs (AMD EPYC, Intel Xeon).", "r²SCAN+rVV10 force constants in VASP, 4 runs (98 to 100 atoms): 603 to 851 s each on 16 vCPUs (AMD EPYC, Intel Xeon).", "r²SCAN+rVV10 elastic constants in VASP, 6 runs (96 to 103 atoms): 775 to 1,571 s each on 16 vCPUs (AMD EPYC, Intel Xeon).", "HSE06 levels in VASP, 4 runs (98 to 100 atoms): 92 to 236 s each on 16 vCPUs (AMD EPYC, Intel Xeon).", "r²SCAN optical spectrum in VASP, 4 runs (98 to 100 atoms): 499 to 656 s each on 16 vCPUs (AMD EPYC, Intel Xeon)."]}